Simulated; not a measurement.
{"formula": "LaScSn6", "space_group": "P4/mmm", "property": "electric field gradients and quadrupole couplings", "method": {"name": "r²SCAN", "program": "dft", "known_error": "In our tests on 74 crystals, 83 quadrupole couplings of various elements lay typically 10% from the measured ones, and within 25% four times in five, though small ones can be far off."}, "notes": ["The gradients are for atoms at rest. Vzz is the tensor's principal value of largest size. A coupling is the size of eQVzz/h, for the isotope's tabulated quadrupole moment Q (Stone, IAEA, INDC(NDS)-0833, 2021). A site's number counts its element's sites in the structure's order.", "Spin–orbit coupling is left out, which can move the gradients at and beside Sn. In our tests it moved some heavy elements' by next to nothing, and Bi's in Bi₂Se₃ by over half.", "The remaining notes are on the crystal's structure and ground state.", "r²SCAN puts grey tin, the reference for Sn, about 0.1 eV per atom too far below white tin, the metal (against the real difference in Mehl et al., arXiv:2010.07168). So a metal's formation energy can be about 0.1 eV too high for each Sn atom, as our fit to measured intermetallics also finds, with a wide scatter. That changes its energy above the hull only where elemental Sn is a competing phase."], "caution": "Some of these results are doubtful; see the notes after them.", "structure": {"cell": {"a": 4.755, "c": 9.193}, "sites": [["La", "1a", 0, 0, 0], ["Sc", "1b", 0, 0, 0.5], ["Sn", "1c", 0.5, 0.5, 0], ["Sn", "1d", 0.5, 0.5, 0.5], ["Sn", "4i", 0, 0.5, 0.265]], "relaxed_in": "r²SCAN", "starting_structure": "a calculated one from the Alexandria database"}, "values": {"sites": {"La": {"Vzz_1e21_V_per_m2": 2.9, "asymmetry": 0.0, "isotope": "139La", "quadrupole_coupling_size_MHz": 14.4, "highest_NQR_line_MHz": 3.09}, "Sc": {"Vzz_1e21_V_per_m2": -0.66, "asymmetry": 0.0, "Vzz_axis": "along c", "isotope": "45Sc", "quadrupole_coupling_size_MHz": 3.49, "highest_NQR_line_MHz": 0.748}, "Sn1": {"Vzz_1e21_V_per_m2": 19.9, "asymmetry": 0.0}, "Sn2": {"Vzz_1e21_V_per_m2": 5.55, "asymmetry": 0.0}, "Sn3": {"Vzz_1e21_V_per_m2": 16.6, "asymmetry": 0.01}}}, "ground_state": {"method": "r²SCAN", "program": "dft", "energy_above_hull_meV_per_atom": 69, "magnetic_order": "none"}, "notes_on_the_results": {"notes": ["At Sc, a coarser mesh of k-points changes the gradient by 6%.", "At La, Sn1, Sn2 and Sn3, a coarser mesh of k-points may change the gradient by up to a quarter, or by 0.04 × 10²¹ V/m² where it is small."]}, "run_times": {"this_property": ["r²SCAN single point with electric field gradients (8 atoms, 1,960 k-points): 17 s on 16 vCPUs (AMD EPYC).", "r²SCAN single point with electric field gradients (8 atoms, 968 k-points): 28 s on 4 vCPUs (AMD EPYC).", "Together these used 6.4 vCPU-minutes."]}}